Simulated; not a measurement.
{"formula": "Pd5Au6Zn", "space_group": "Cmmm", "property": "optical response and colour of a metal", "method": {"name": "r²SCAN", "program": "dft", "known_error": "In our tests on 21 metals, its reflectance near 633 nm missed the measured one by 4 percentage points in the median, but by 19 to 28 in copper, TiN and AuAl₂, and in an earlier test by 38 in VN."}, "notes": ["The spectrum is that of independent particles, without local fields or spin–orbit coupling. The free electrons' damping isn't calculated, but taken as 0.1 eV. The transitions between bands are smeared by 0.1 eV, and their lifetimes, which would smooth peaks and dips, are left out.", "A reflectance is a flat surface's at normal incidence, and the colour is that of its mirror reflection in daylight. They and ε are means over polarisations. The film is free-standing and has that mean ε, and the sunlight is AM1.5G. The sphere is far smaller than the wavelength, and a value for a range is a mean over photon energy.", "r²SCAN puts the filled d bands of Au too high, so any transitions from them begin too low, in a true metal by some tenths of an eV.", "The lowest plasmon is taken as the first energy at which ε₁ rises through zero with an ε₂ under 2, or under 5 if that zero is sharp."], "structure": {"cell": {"a": 4.027, "b": 11.992, "c": 7.975}, "sites": [["Pd", "2a", 0, 0, 0], ["Pd", "4i", 0, 0.3328, 0], ["Pd", "4j", 0, 0.3397, 0.5], ["Au", "4l", 0, 0.5, 0.2484], ["Au", "8n", 0, 0.1666, 0.2526], ["Zn", "2d", 0, 0, 0.5]], "relaxed_in": "r²SCAN", "starting_structure": "a calculated one from the Alexandria database"}, "values": {"unscreened_plasma_energy_of_free_electrons_eV": 5.94, "least_unscreened_plasma_energy_over_polarisations_eV": 5.18, "polarisation_of_plasmon_and_onset": "along a", "lowest_plasmon_eV": null, "interband_onset_eV": null, "reflectance_percent": {"450 nm": 52, "550 nm": 56, "633 nm": 61, "650 nm": 62}, "permittivity_at_633_nm": {"ε1": -7.3, "ε2": 15}, "interband_ε2": {"0.5 eV": 63, "0.75 eV": 23, "1 eV": 23, "1.25 eV": 22, "1.5 eV": 20, "2 eV": 14, "3 eV": 11, "5 eV": 5.0}, "plasmonic_quality_−ε1/ε2_at_633_nm": 0.48, "colour_CIELAB": {"L*": 80, "a*": 2, "b*": 4, "C*": 5}, "sunlight_absorbed_by_an_opaque_piece_percent": 34, "daylight_through_a_10_nm_film_percent": 30, "width_of_hyperbolic_range_eV": 0.0, "absorption_of_a_small_sphere_in_water_um2_per_um3": {"400 to 700 nm": 20, "700 to 1350 nm": 5.2}, "mean_interband_ε2_from_800_to_2500_nm": 26}, "ground_state": {"method": "r²SCAN", "program": "dft", "energy_above_hull_meV_per_atom": 29, "magnetic_order": "none"}, "notes_on_the_results": {"notes": ["The free electrons' plasma energy is 5.94 eV (6.5 along a, 6.1 along b and 5.2 along c). The plasmon is given for light polarised along a, where the crystal conducts best. That polarisation's ε₁ first rises through zero at 6.83 eV, but with an ε₂ of 3.9 that is too damped to count as a plasmon. With such a loss a zero counts only if its width is under a fifth of its energy, and this one's width is more than that energy. That polarisation has no plasmon up to 24 eV.", "For light polarised along a, the ε₂ of the transitions between bands is already over 1 at 0.3 eV, the lowest energy that is looked at, so no onset is given.", "At 633 nm, depending on the polarisation, it reflects 63% along a, 60% along b and 59% along c, a contrast of 4 points.", "The absorption of a small sphere of it in water has no strong, clear peak between 0.5 and 5 eV, but rises to 83 μm² per μm³ by 5 eV. The sphere's plasmon needs ε₁ near −3.5 and a small ε₂.", "From 5.60 eV to 6.82 eV, ε₁ is negative for one polarisation and positive for another. But to count as hyperbolic it has to be larger in size than ε₂ in both, and no such range is 0.05 eV wide. Within that stretch it comes nearest at 6.16 eV, where ε is −0.23 + 4.4i along a, −0.31 + 4.5i along b and 0.33 + 4.4i along c."]}, "run_times": {"this_property": ["r²SCAN single point with independent-particle optics (12 atoms, 324 k-points, 194 bands, k·p interpolation between the k-points): 5.4 min on 4 vCPUs (Intel Xeon)."]}}